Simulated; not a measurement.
{"property": "core-level binding energies and their shifts (XPS)", "surface": "bare Cu(111)", "species": "BCl2 (boron dichloride), adsorbed whole. Its B is bonded to 2 Cu of the surface; 1 of its Cl is bonded to 1 Cu of the surface.", "structure_from": "r²SCAN+rVV10 in our DFT code relaxed it, after a search with a learned potential. It's the lowest structure found in which the adsorbate stays whole, and its reactions, which may lead lower, weren't searched for. In that functional it lies at -2.56 eV from the clean slab and the free adsorbate.", "series": ["Core levels after adsorption of BCl2 on the metals, nitrides and oxides that meet in selective deposition, changing the surface"], "slab": "The slab was cut from the bulk crystal, with 4 atomic layers. The lowest 2 are held at the bulk's places. Here its cell has 64 Cu, B and 2 Cl in all, on 0.88 nm², which makes 1.14 of the added species per nm².", "definition": "A binding energy is the energy that takes one electron out of that atom's core shell, with the other electrons relaxed and the nuclei held, as in the main line of an X-ray photoelectron spectrum (XPS). It counts from the Fermi level. For a shift from a gas, the clean face's work function is added. A shift is this line less the other, so that a positive one is a higher binding energy. Its initial-state part is the change in the depth of the shell's Kohn–Sham level without a hole, and its final-state part is the rest, which is negative where the hole is better screened. Satellites, multiplets and vibrations are left out.", "method": "Plane-wave PAW DFT in VASP 6.6.1, in r²SCAN, RPBE and PBEsol, all on that one structure, with a cutoff of 450 eV, real-space projectors, Gaussian smearing of 0.15 eV, a shifted 4×4 mesh, and the Coulomb kernel cut off across the vacuum. The PAW files are Cu, B and Cl_GW. Each energy is the difference of two self-consistent total energies, with and without the hole (ΔSCF). The hole is spherical and has no spin, and the rest of the core is frozen. The runs have no spin. The electron goes to the Fermi level. Our own classical correction, for a charge and its mirror image with the calculated dipole, takes out the repulsion of the hole's periodic images. Charges are Bader's, from critic2, and count the hole's own. They're only a rough guide to a shift, since a hole makes its atom's basin swell, and the border between two atoms of one element moves easily. So a species' gain of Bader electrons overstates what the hole draws from the slab, most of all where its atom is bonded to the surface. A bond here is a distance within about 0.4 Å of the sum of two covalent radii.", "scale": "The calculation gives only differences, so each functional is made to match one measured line of each element, which no shift depends on: B 1s at 199.98 eV in BCl3 gas (as given by Beach, 1985); Cl 2p3/2 at 207.39 eV in HCl gas (as given by Beach, 1985); Cu 2p3/2 at 932.7 eV from the Fermi level in copper (as given by the X-Ray Data Booklet).", "known_errors": "Our lab check was on faces of metals, clean and with atoms or small molecules. r²SCAN missed 19 measured shifts of the substrate's own top atoms by 0.07 eV on average, or 20% of their mean size (RPBE by 0.06 eV and PBEsol by 0.06 eV), and by 0.1 at most, and had the right sign in 15 of the 15 of 0.2 eV or more. It missed 34 binding energies by 0.20 eV on average, or 0.05% (RPBE by 0.26 eV and PBEsol by 0.27 eV), and by 0.7 at most. In a change of those from one species or surface to another it missed by 0.29 eV, or 23% of the changes' mean size. That met our own marks. It had no case like this one, with such a species on this sort of substrate, so these values' errors may be larger. On the molecules by which we chose the PAW files, r²SCAN's shifts differed on average from those of all-electron PySCF, whose whole core relaxes, by 0.10 eV for B (3%; 5 molecules; 0.12 eV in the final-state part alone), 0.09 eV for Cl (3%; 7 molecules; 0.03 eV in the final-state part alone) and 0.09 eV for Cu (16%; 3 molecules; 0.10 eV in the final-state part alone). In tests on Al, Cu or Ru, a line moved by 0.02 eV on average and 0.07 at most with the holes twice as far apart, at the same coverage (6 holes, in PBEsol); by 0.01 eV on average and 0.02 at most with a finer k-mesh (6 holes, in PBEsol); by 0.04 eV on average and 0.14 at most with a cutoff of 600 eV and exact projectors (6 holes, in r²SCAN). At the top of a tall species the holes' distance moved one by 0.11 eV. No thicker slab of a metal was tested. No shift of a surface species from a free molecule was checked against measurements, and such a one also has the error of the face's vacuum level. The lines are for this coverage, and include the field of the species in the other cells. In three PBEsol tests outside metals, a quarter of the coverage moved a line by 0.14 to 0.37 eV, or 14 to 27% of the species' change to the vacuum level. A line also depends on its structure: bonds 0.02 Å shorter moved one molecule's Hf 4f by 0.22 eV.", "substrate": {"about": "Its own lines are of a hole in a supercell of 64 atoms of the bulk crystal, at the slab's calculated lattice. The scales' crystals have lattices of their own, so even a pure metal's line can differ a little from the one that sets its scale.", "binding_energy_eV": {"Cu 2p3/2": {"r²SCAN": 932.8, "RPBE": 932.81, "PBEsol": 932.81}}, "clean_face's_work_function_eV": {"r²SCAN": 4.85, "RPBE": 4.61, "PBEsol": 4.92}, "work_function_with_the_species_in_r²SCAN_eV": 4.91}, "lines": [{"line": "B 1s", "atom": "B1", "which_is": "B in BCl2, bonded to 2 Cl, and to 2 Cu of the surface", "atoms_like_it_with_itself": 1, "bond_lengths_ang": {"Cl": [1.8, 1.81], "surface Cu": [2.09, 2.1]}, "height_over_the_clean_face's_outermost_heavy_atom_ang": 1.7, "binding_energy_eV": {"r²SCAN": 190.17, "RPBE": 190.49, "PBEsol": 190.53}, "shifts": [{"from": "free BCl3's B bonded to 3 Cl", "eV": {"r²SCAN": -4.96, "RPBE": -4.88, "PBEsol": -4.53}, "initial-state_part_in_r²SCAN_eV": -0.94, "final-state_part_in_r²SCAN_eV": -4.02}], "in_r²SCAN": {"bader_charge_without_and_with_the_hole_e": [1.11, -0.06], "species'_gain_of_bader_electrons_with_the_hole": 1.33, "correction_for_the_hole's_images_already_included_eV": 0.0}}, {"line": "Cl 2p3/2", "atom": "Cl2", "which_is": "Cl in BCl2, bonded to B, and to Cu of the surface", "atoms_like_it_with_itself": 1, "bond_lengths_ang": {"B": [1.81], "surface Cu": [2.72]}, "height_over_the_clean_face's_outermost_heavy_atom_ang": 2.7, "binding_energy_eV": {"r²SCAN": 199.07, "RPBE": 199.1, "PBEsol": 199.08}, "shifts": [{"from": "free HCl's Cl bonded to H", "eV": {"r²SCAN": -3.47, "RPBE": -3.68, "PBEsol": -3.39}, "initial-state_part_in_r²SCAN_eV": 0.45, "final-state_part_in_r²SCAN_eV": -3.92}], "in_r²SCAN": {"bader_charge_without_and_with_the_hole_e": [-0.69, -0.08], "species'_gain_of_bader_electrons_with_the_hole": 0.66, "correction_for_the_hole's_images_already_included_eV": -0.04}}, {"line": "Cl 2p3/2", "atom": "Cl3", "which_is": "Cl in BCl2, bonded to B", "atoms_like_it_with_itself": 1, "bond_lengths_ang": {"B": [1.8]}, "height_over_the_clean_face's_outermost_heavy_atom_ang": 2.7, "binding_energy_eV": {"r²SCAN": 199.06, "RPBE": 199.09, "PBEsol": 199.07}, "shifts": [{"from": "free HCl's Cl bonded to H", "eV": {"r²SCAN": -3.48, "RPBE": -3.69, "PBEsol": -3.4}, "initial-state_part_in_r²SCAN_eV": 0.42, "final-state_part_in_r²SCAN_eV": -3.9}], "in_r²SCAN": {"bader_charge_without_and_with_the_hole_e": [-0.69, -0.08], "species'_gain_of_bader_electrons_with_the_hole": 0.66, "correction_for_the_hole's_images_already_included_eV": -0.04}}, {"line": "Cu 2p3/2", "atom": "Cu4", "which_is": "surface Cu bonded to 9 Cu, and to B of the species", "atoms_like_it_with_itself": 2, "bond_lengths_ang": {"Cu": "2.49 to 2.54", "species B": [2.1]}, "height_over_the_clean_face's_outermost_heavy_atom_ang": 0.0, "binding_energy_eV": {"r²SCAN": 933.02, "RPBE": 933.02, "PBEsol": 933.02}, "shifts": [{"from": "the substrate's own line", "eV": {"r²SCAN": 0.22, "RPBE": 0.21, "PBEsol": 0.21}, "initial-state_part_in_r²SCAN_eV": 0.32, "final-state_part_in_r²SCAN_eV": -0.1}], "in_r²SCAN": {"bader_charge_without_and_with_the_hole_e": [-0.03, 0.46], "correction_for_the_hole's_images_already_included_eV": 0.0}}, {"line": "Cu 2p3/2", "atom": "Cu5", "which_is": "surface Cu bonded to 9 Cu, and to Cl of the species", "atoms_like_it_with_itself": 1, "bond_lengths_ang": {"Cu": "2.51 to 2.57", "species Cl": [2.72]}, "height_over_the_clean_face's_outermost_heavy_atom_ang": 0.0, "binding_energy_eV": {"r²SCAN": 932.55, "RPBE": 932.54, "PBEsol": 932.54}, "shifts": [{"from": "the substrate's own line", "eV": {"r²SCAN": -0.25, "RPBE": -0.27, "PBEsol": -0.27}, "initial-state_part_in_r²SCAN_eV": -0.39, "final-state_part_in_r²SCAN_eV": 0.14}], "in_r²SCAN": {"bader_charge_without_and_with_the_hole_e": [0.11, 0.6], "correction_for_the_hole's_images_already_included_eV": 0.0}}], "agreement_of_the_functionals": {"shifts_whose_sign_they_agree_on": 5, "shifts_whose_sign_they_disagree_on": 0, "their_mean_span": "0.21 eV, or 8% of the shifts' mean size"}, "clean_face's_top_atoms'_binding_energies_in_r²SCAN_eV": ["Cu bonded to 9 Cu, 0.0 Å deep: 932.48", "Cu bonded to 12 Cu, 2.0 Å deep: 932.77"], "structure": {"about": "In Å, with z along the outward normal. The atoms with lines are numbered, and the rest of the species and the slab's nearest atoms follow.", "cell_ang": [[10.07, 0.0, 0.0], [-5.035, 8.721, 0.0], [0.0, 0.0, 19.0]], "atoms": ["B1 0.00 0.00 0.00", "Cl2 -1.30 -0.78 0.99", "Cl3 1.28 0.77 1.02", "Cu4 -0.62 1.09 -1.68", "Cu5 -1.90 -1.09 -1.65", "Cu 0.62 -1.07 -1.69", "Cu -1.86 1.82 -3.73", "Cu -3.12 -0.36 -3.72", "Cu -3.15 -3.26 -1.70", "Cu -4.41 -1.08 -1.71", "Cu 0.65 1.82 -3.73", "Cu -1.87 -2.53 -3.71", "Cu -1.88 3.28 -1.71", "Cu -0.62 -0.36 -3.75", "Cu 1.91 1.11 -1.65", "Cu 0.63 3.30 -1.71", "Cu -3.15 1.12 -1.71", "Cu -0.62 -3.28 -1.71", "Cu 1.90 -0.35 -3.73", "Cu -0.61 4.00 -3.74", "Cu -4.39 -2.54 -3.73", "Cu 0.64 -2.53 -3.73"]}, "run_times": ["the ground state of a slab in VASP, in PBEsol and then RPBE and then r²SCAN (67 atoms): 1,086 s on 16 vCPUs (Intel Xeon).", "a core hole of a slab in VASP, in PBEsol and then RPBE and then r²SCAN, 5 runs (67 atoms): 1,040 to 1,909 s each on 16 vCPUs (AMD EPYC, Intel Xeon)."]}